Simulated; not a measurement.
{"formula": "Mg3Ru2Ga3", "space_group": "P-62m", "property": "plasma frequency and Fermi velocity", "method": {"name": "r²SCAN", "program": "The DFT code and BoltzTraP2 26.3.1", "known_error": "In our tests on 28 metals, its plasma frequencies missed the measured ones by 13% in the median and were mostly too high, most of all in the magnets Fe and FeSn, at 1.7 and 2.6 times the measured."}, "notes": ["BoltzTraP2 interpolated the bands from 168 irreducible k-points. The sums over the Fermi surface are at 300 K, without spin–orbit coupling. The plasma frequency is Drude's, unscreened. All electrons are taken to have one mean free path λ, which isn't calculated. Correlations that make electrons heavier are left out."], "values": {"plasma_frequency_eV": 4.12, "rms_fermi_velocity_1e5_m_per_s": 4.59, "resistivity_times_mean_free_path_1e-16_ohm_m2": 14.2, "lowest_plasma_frequency_eV": 3.97, "highest_plasma_frequency_eV": 4.4, "resistivity_times_mean_free_path_along_best_axis_1e-16_ohm_m2": 11.8, "resistivity_times_mean_free_path_along_worst_axis_1e-16_ohm_m2": 15.8}, "structure": {"cell": {"a": 7.074, "c": 3.013}, "sites": [["Mg", "3f", 0.2432, 0, 0], ["Ru", "2c", "1/3", "2/3", 0], ["Ga", "3g", 0.5835, 0, 0.5]], "relaxed_in": "r²SCAN", "starting_structure": "a calculated one from the Alexandria database"}, "ground_state": {"method": "r²SCAN", "program": "dft", "energy_above_hull_meV_per_atom": 99, "magnetic_order": "none"}, "notes_on_the_results": {"notes": ["The plasma frequency is 3.97 eV in the ab plane and 4.40 along c, with a root mean square of 4.12. On their own k-mesh, these sums have 0.50 states per eV and atom at the Fermi level.", "The resistivity times λ is 15.8 × 10⁻¹⁶ Ω m² in the ab plane and 11.8 along c, with a harmonic mean of 14.2."]}, "run_times": {"this_property": ["r²SCAN single point with band energies, 2 runs (8 atoms, 468 k-points): 11 s (bands at 64 k-points) and 16 s (bands at 168 k-points) on 4 vCPUs (AMD EPYC).", "r²SCAN single point with band energies (8 atoms, 468 k-points, bands at 320 k-points): 15 s on 16 vCPUs (Intel Xeon).", "BoltzTraP2, band interpolation and Boltzmann transport, 2 runs (8 atoms): 4 s (5 bands, 64 irreducible k-points) and 4 s (6 bands, 168 irreducible k-points) on 4 vCPUs (AMD EPYC).", "Together these used 6.3 vCPU-minutes."]}}